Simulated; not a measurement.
{"material": "In₀.₀₆₂₅Al₀.₅₆₂₅Ga₀.₃₇₅N/In₀.₁₂₅Al₀.₄₃₇₅Ga₀.₄₃₇₅N on GaN(0001)", "family": "junctions of wurtzite nitrides and oxides", "design": {"substrate": "GaN", "face": "0001", "first": "In0.0625Al0.5625Ga0.375N", "second": "In0.125Al0.4375Ga0.4375N"}, "junction": "In₀.₀₆₂₅Al₀.₅₆₂₅Ga₀.₃₇₅N/In₀.₁₂₅Al₀.₄₃₇₅Ga₀.₄₃₇₅N on GaN(0001)", "substrate": "GaN", "face": "0001", "method": "VASP. Each layer is strained to the substrate's lattice and relaxed in r²SCAN+rVV10. Its band edges are HSE06's, plus the shift that spin–orbit coupling gives the valence edge in r²SCAN. A superlattice of the two, relaxed in r²SCAN, lines them up. An alloy's conduction edge is the centre of its lowest unfolded valley.", "check_against_measurements": {"summary": "Against ten measured wurtzite junctions, all with GaN or ZnO as one side, changes in the barrier for holes were worse than predicting none. That comes from ScAlN on GaN, which missed a second-hand value (Jin et al., 2020, as quoted by Lonergan et al., 2026) by 0.79 eV. Our DFT code gives the same barrier within 0.01, and the cause is unchecked. Scandium was left out of these rules after that was seen. The other nine missed by 0.07 on average, where their measured barriers average only 0.11 and none is over 0.25, so they miss the bar too. Of four barriers for electrons, two came out at about half the measured value, and one at over twice it. Larger barriers are unchecked, and the gaps weren't scored.", "properties": {"barrier for electrons": {"bar": "missed, with only four measured junctions against the six needed, which were 0.18 eV off on barriers that average 0.33", "least_change_taken_as_resolved": "0.35 eV"}, "barrier for holes": {"bar": "missed, with an error in a change of 0.25 eV, or 0.09 without one junction with scandium, where predicting no change has 0.17 and the bar is half of that", "least_change_taken_as_resolved": "0.35 eV"}}, "failed": {"barrier for holes, counting one junction with scandium, which was then left out of the family": "an error in a change of 0.25 eV, against a bar of 0.09 and 0.17 for predicting no change"}}, "limits": "The atoms are at rest and the interfaces abrupt. Each layer is taken as coherent and uniform, whether or not it could be grown so. This method's gaps are mostly too small, by up to about 0.3 eV in cubic III–V compounds, 0.5 in cubic II–VI ones and 0.9 in ZnO, so it can close a narrow gap that is really open. On this polar face the layers' polarisation gives them fields. The barriers are the steps at the interfaces, without those. An alloy's small cell can split its top valence bands without any strain, which lifts its valence edge. The small cell also mixes the valleys, so the conduction edge can lie 0.3 eV above the cell's lowest level, and is then uncertain by about 0.1. The line-up is the mean over two cuts of the alloy's cell, of which the first is shown.", "definition": "A barrier is the step in energy that a carrier meets in passing from the first layer into the second, as the mean of the superlattice's two interfaces. For electrons it is the second layer's conduction edge less the first's, and for holes the first layer's valence edge less the second's.", "barriers_eV": {"HSE06": {"electrons": -0.334, "holes": -0.061}, "HSE06 with spin–orbit coupling": {"electrons": -0.334, "holes": -0.064}}, "alignment_as_calculated": "of type I, with both carriers in the second layer, though its smaller barrier is near enough to zero for the method's error to change the type", "fields_along_0001_in_the_superlattices_layers_MV_per_cm": [1.2, -1.1], "first_layer": {"material": "In0.0625Al0.5625Ga0.375N", "cell": "one special quasirandom structure of 32 atoms", "unstrained_a_by_Vegards_law_A": 3.159, "mean_strain_in_plane_percent": 0.73, "strain_along_growth_axis_percent": -0.1, "mean_tensile_stress_in_plane_GPa": 3.6, "mean_bond_lengths_A": {"Al–N": 1.907, "Ga–N": 1.956, "In–N": 2.096}, "band_gap_eV": {"HSE06": 3.947, "HSE06 with spin–orbit coupling": 3.946}, "HSE06_valleys_above_conduction_edge_eV": {"Γ": [0.0], "U": [1.67, 1.65, 1.65], "K": [2.23], "M": [2.43, 2.42, 2.42]}, "r2SCAN_splitting_of_top_two_valence_bands_by_strain_and_the_cells_low_symmetry_eV": 0.093, "structure_before_relaxing": {"cell_A": [[6.364, 0.0, 0.0], [-3.182, 5.511, 0.0], [0.0, 0.0, 10.148]], "symbols": ["Al", "N", "Al", "N", "Ga", "N", "Ga", "N", "Al", "N", "Al", "N", "Ga", "N", "Ga", "N", "Al", "N", "Ga", "N", "Al", "N", "Al", "N", "Al", "N", "Ga", "N", "Al", "N", "In", "N"], "positions_A": [[0.0, 1.837, 1.268], [0.0, 1.837, 3.171], [1.591, 0.919, 3.805], [1.591, 0.919, 0.634], [0.0, 1.837, 6.342], [0.0, 1.837, 8.245], [1.591, 0.919, 8.879], [1.591, 0.919, 5.708], [-1.591, 4.593, 1.268], [-1.591, 4.593, 3.171], [0.0, 3.674, 3.805], [0.0, 3.674, 0.634], [-1.591, 4.593, 6.342], [-1.591, 4.593, 8.245], [0.0, 3.674, 8.879], [0.0, 3.674, 5.708], [3.182, 1.837, 1.268], [3.182, 1.837, 3.171], [4.773, 0.919, 3.805], [4.773, 0.919, 0.634], [3.182, 1.837, 6.342], [3.182, 1.837, 8.245], [4.773, 0.919, 8.879], [4.773, 0.919, 5.708], [1.591, 4.593, 1.268], [1.591, 4.593, 3.171], [3.182, 3.674, 3.805], [3.182, 3.674, 0.634], [1.591, 4.593, 6.342], [1.591, 4.593, 8.245], [3.182, 3.674, 8.879], [3.182, 3.674, 5.708]]}, "structure_after_relaxing": {"cell_A": [[6.364, 0.0, 0.0], [-3.182, 5.511, 0.0], [0.0, 0.0, 10.182]], "symbols": ["Al", "N", "Al", "N", "Ga", "N", "Ga", "N", "Al", "N", "Al", "N", "Ga", "N", "Ga", "N", "Al", "N", "Ga", "N", "Al", "N", "Al", "N", "Al", "N", "Ga", "N", "Al", "N", "In", "N"], "positions_A": [[-0.003, 1.835, 1.258], [0.03, 1.855, 3.165], [1.586, 0.924, 3.783], [1.596, 0.916, 0.71], [0.002, 1.839, 6.342], [-0.034, 1.818, 8.317], [1.606, 0.919, 8.913], [1.615, 0.949, 5.675], [-1.578, 4.6, 1.32], [-1.552, 4.615, 3.216], [0.002, 3.667, 3.783], [0.0, 3.68, 0.71], [-1.57, 4.605, 6.294], [-1.492, 4.65, 8.226], [0.007, 3.687, 8.913], [0.039, 3.68, 5.675], [3.187, 1.822, 1.298], [3.151, 1.807, 3.181], [4.778, 0.921, 3.8], [4.768, 0.916, 0.647], [3.179, 1.814, 6.315], [3.215, 1.707, 8.201], [4.756, 0.909, 8.894], [4.747, 0.904, 5.745], [1.581, 4.604, 1.298], [1.549, 4.581, 3.181], [3.175, 3.67, 3.797], [3.185, 3.676, 0.861], [1.57, 4.602, 6.315], [1.495, 4.687, 8.201], [3.175, 3.67, 8.911], [3.144, 3.652, 5.778]]}}, "second_layer": {"material": "In0.125Al0.4375Ga0.4375N", "cell": "one special quasirandom structure of 32 atoms", "unstrained_a_by_Vegards_law_A": 3.192, "mean_strain_in_plane_percent": -0.31, "strain_along_growth_axis_percent": 0.36, "mean_tensile_stress_in_plane_GPa": -1.1, "mean_bond_lengths_A": {"Al–N": 1.901, "Ga–N": 1.953, "In–N": 2.096}, "band_gap_eV": {"HSE06": 3.553, "HSE06 with spin–orbit coupling": 3.548}, "HSE06_valleys_above_conduction_edge_eV": {"Γ": [0.0], "U": [1.9, 1.91, 1.92], "K": [2.51], "M": [2.79, 2.77, 2.76]}, "r2SCAN_splitting_of_top_two_valence_bands_by_strain_and_the_cells_low_symmetry_eV": 0.024, "structure_before_relaxing": {"cell_A": [[6.364, 0.0, 0.0], [-3.182, 5.511, 0.0], [0.0, 0.0, 10.329]], "symbols": ["Al", "N", "In", "N", "Ga", "N", "Al", "N", "In", "N", "Al", "N", "Ga", "N", "Ga", "N", "Al", "N", "Ga", "N", "Ga", "N", "Al", "N", "Ga", "N", "Ga", "N", "Al", "N", "Al", "N"], "positions_A": [[0.0, 1.837, 1.291], [0.0, 1.837, 3.228], [1.591, 0.919, 3.874], [1.591, 0.919, 0.646], [0.0, 1.837, 6.456], [0.0, 1.837, 8.393], [1.591, 0.919, 9.038], [1.591, 0.919, 5.81], [-1.591, 4.593, 1.291], [-1.591, 4.593, 3.228], [0.0, 3.674, 3.874], [0.0, 3.674, 0.646], [-1.591, 4.593, 6.456], [-1.591, 4.593, 8.393], [0.0, 3.674, 9.038], [0.0, 3.674, 5.81], [3.182, 1.837, 1.291], [3.182, 1.837, 3.228], [4.773, 0.919, 3.874], [4.773, 0.919, 0.646], [3.182, 1.837, 6.456], [3.182, 1.837, 8.393], [4.773, 0.919, 9.038], [4.773, 0.919, 5.81], [1.591, 4.593, 1.291], [1.591, 4.593, 3.228], [3.182, 3.674, 3.874], [3.182, 3.674, 0.646], [1.591, 4.593, 6.456], [1.591, 4.593, 8.393], [3.182, 3.674, 9.038], [3.182, 3.674, 5.81]]}, "structure_after_relaxing": {"cell_A": [[6.364, 0.0, 0.0], [-3.182, 5.511, 0.0], [0.0, 0.0, 10.347]], "symbols": ["Al", "N", "In", "N", "Ga", "N", "Al", "N", "In", "N", "Al", "N", "Ga", "N", "Ga", "N", "Al", "N", "Ga", "N", "Ga", "N", "Al", "N", "Ga", "N", "Ga", "N", "Al", "N", "Al", "N"], "positions_A": [[-0.006, 1.848, 1.227], [-0.09, 1.94, 3.129], [1.596, 0.965, 3.911], [1.584, 1.059, 0.587], [-0.022, 1.835, 6.518], [-0.018, 1.797, 8.459], [1.588, 0.939, 9.034], [1.598, 0.918, 6.018], [-1.603, 4.58, 1.27], [-1.559, 4.471, 3.38], [0.006, 3.655, 3.902], [0.101, 3.591, 0.593], [-1.583, 4.564, 6.512], [-1.624, 4.606, 8.485], [0.026, 3.674, 9.022], [0.046, 3.674, 5.826], [3.182, 1.852, 1.196], [3.278, 1.903, 3.089], [4.773, 0.938, 3.834], [4.775, 0.946, 0.617], [3.21, 1.832, 6.537], [3.199, 1.834, 8.487], [4.774, 0.91, 9.056], [4.773, 0.88, 5.82], [1.592, 4.586, 1.274], [1.556, 4.57, 3.256], [3.173, 3.654, 3.91], [3.072, 3.595, 0.536], [1.59, 4.594, 6.463], [1.625, 4.629, 8.367], [3.156, 3.672, 9.014], [3.145, 3.673, 5.879]]}}, "superlattice_before_relaxing": {"cell_A": [[6.364, 0.0, 0.0], [-3.182, 5.511, 0.0], [0.0, 0.0, 30.794]], "symbols": ["Al", "N", "Al", "N", "Ga", "N", "Ga", "N", "Al", "N", "Al", "N", "Ga", "N", "Ga", "N", "Al", "N", "Ga", "N", "Al", "N", "Al", "N", "Al", "N", "Ga", "N", "Al", "N", "In", "N", "Al", "N", "Al", "N", "Al", "N", "Al", "N", "Al", "N", "Ga", "N", "Al", "N", "Ga", "N", "Al", "N", "In", "N", "Ga", "N", "Al", "N", "In", "N", "Al", "N", "Ga", "N", "Ga", "N", "Al", "N", "Ga", "N", "Ga", "N", "Al", "N", "Ga", "N", "Ga", "N", "Al", "N", "Al", "N", "Al", "N", "In", "N", "In", "N", "Al", "N", "Al", "N", "Ga", "N", "Ga", "N", "Ga", "N"], "positions_A": [[-0.003, 1.835, 1.258], [0.03, 1.855, 3.165], [1.586, 0.924, 3.783], [1.596, 0.916, 0.71], [0.002, 1.839, 6.342], [-0.034, 1.818, 8.317], [1.606, 0.919, 8.913], [1.615, 0.949, 5.675], [-1.578, 4.6, 1.32], [-1.552, 4.615, 3.216], [0.002, 3.667, 3.783], [0.0, 3.68, 0.71], [-1.57, 4.605, 6.294], [-1.492, 4.65, 8.226], [0.007, 3.687, 8.913], [0.039, 3.68, 5.675], [3.187, 1.822, 1.298], [3.151, 1.807, 3.181], [4.778, 0.921, 3.8], [4.768, 0.916, 0.647], [3.179, 1.814, 6.315], [3.215, 1.707, 8.201], [4.756, 0.909, 8.894], [4.747, 0.904, 5.745], [1.581, 4.604, 1.298], [1.549, 4.581, 3.181], [3.175, 3.67, 3.797], [3.185, 3.676, 0.861], [1.57, 4.602, 6.315], [1.495, 4.687, 8.201], [3.175, 3.67, 8.911], [3.144, 3.652, 5.778], [-0.003, 1.835, 11.439], [0.03, 1.855, 13.347], [1.586, 0.924, 13.965], [1.596, 0.916, 10.892], [-1.578, 4.6, 11.501], [-1.552, 4.615, 13.397], [0.002, 3.667, 13.965], [0.0, 3.68, 10.892], [3.187, 1.822, 11.48], [3.151, 1.807, 13.363], [4.778, 0.921, 13.982], [4.768, 0.916, 10.829], [1.581, 4.604, 11.48], [1.549, 4.581, 13.363], [3.175, 3.67, 13.979], [3.185, 3.676, 11.042], [-0.006, 1.848, 16.499], [-0.09, 1.94, 18.402], [1.596, 0.965, 19.184], [1.584, 1.059, 15.859], [-0.022, 1.835, 21.79], [-0.018, 1.797, 23.732], [1.588, 0.939, 24.307], [1.598, 0.918, 21.291], [-1.603, 4.58, 16.542], [-1.559, 4.471, 18.652], [0.006, 3.655, 19.175], [0.101, 3.591, 15.866], [-1.583, 4.564, 21.785], [-1.624, 4.606, 23.758], [0.026, 3.674, 24.295], [0.046, 3.674, 21.098], [3.182, 1.852, 16.468], [3.278, 1.903, 18.362], [4.773, 0.938, 19.107], [4.775, 0.946, 15.89], [3.21, 1.832, 21.81], [3.199, 1.834, 23.76], [4.774, 0.91, 24.328], [4.773, 0.88, 21.092], [1.592, 4.586, 16.546], [1.556, 4.57, 18.529], [3.173, 3.654, 19.183], [3.072, 3.595, 15.808], [1.59, 4.594, 21.736], [1.625, 4.629, 23.639], [3.156, 3.672, 24.287], [3.145, 3.673, 21.152], [-0.006, 1.848, 26.847], [-0.09, 1.94, 28.749], [1.596, 0.965, 29.531], [1.584, 1.059, 26.207], [-1.603, 4.58, 26.89], [-1.559, 4.471, 29.0], [0.006, 3.655, 29.522], [0.101, 3.591, 26.213], [3.182, 1.852, 26.816], [3.278, 1.903, 28.709], [4.773, 0.938, 29.454], [4.775, 0.946, 26.237], [1.592, 4.586, 26.894], [1.556, 4.57, 28.876], [3.173, 3.654, 29.53], [3.072, 3.595, 26.156]]}, "superlattice_after_relaxing": {"cell_A": [[6.364, 0.0, 0.0], [-3.182, 5.511, 0.0], [0.0, 0.0, 30.794]], "symbols": ["Al", "N", "Al", "N", "Ga", "N", "Ga", "N", "Al", "N", "Al", "N", "Ga", "N", "Ga", "N", "Al", "N", "Ga", "N", "Al", "N", "Al", "N", "Al", "N", "Ga", "N", "Al", "N", "In", "N", "Al", "N", "Al", "N", "Al", "N", "Al", "N", "Al", "N", "Ga", "N", "Al", "N", "Ga", "N", "Al", "N", "In", "N", "Ga", "N", "Al", "N", "In", "N", "Al", "N", "Ga", "N", "Ga", "N", "Al", "N", "Ga", "N", "Ga", "N", "Al", "N", "Ga", "N", "Ga", "N", "Al", "N", "Al", "N", "Al", "N", "In", "N", "In", "N", "Al", "N", "Al", "N", "Ga", "N", "Ga", "N", "Ga", "N"], "positions_A": [[-0.007, 1.837, 1.303], [0.024, 1.855, 3.188], [1.592, 0.912, 3.751], [1.594, 0.912, 0.859], [0.01, 1.833, 6.325], [-0.03, 1.818, 8.301], [1.607, 0.919, 8.905], [1.622, 0.94, 5.651], [-1.58, 4.561, 1.284], [-1.553, 4.588, 3.188], [0.007, 3.664, 3.779], [0.012, 3.647, 0.648], [-1.566, 4.603, 6.287], [-1.489, 4.65, 8.217], [0.008, 3.685, 8.907], [0.045, 3.682, 5.667], [3.196, 1.83, 1.31], [3.165, 1.815, 3.183], [4.78, 0.906, 3.792], [4.776, 0.917, 0.677], [3.181, 1.808, 6.302], [3.217, 1.707, 8.187], [4.759, 0.911, 8.879], [4.75, 0.894, 5.736], [1.588, 4.579, 1.247], [1.558, 4.565, 3.142], [3.179, 3.668, 3.803], [3.18, 3.651, 0.713], [1.573, 4.598, 6.316], [1.499, 4.684, 8.197], [3.181, 3.668, 8.907], [3.146, 3.65, 5.773], [-0.005, 1.837, 11.426], [0.026, 1.855, 13.327], [1.584, 0.949, 13.972], [1.596, 0.921, 10.878], [-1.576, 4.61, 11.5], [-1.549, 4.631, 13.401], [0.016, 3.668, 13.941], [-0.001, 3.684, 10.883], [3.189, 1.822, 11.468], [3.154, 1.804, 13.345], [4.777, 0.927, 13.99], [4.769, 0.923, 10.807], [1.579, 4.616, 11.46], [1.544, 4.602, 13.335], [3.158, 3.675, 13.93], [3.188, 3.681, 11.038], [-0.002, 1.864, 16.513], [-0.093, 1.951, 18.417], [1.584, 0.964, 19.198], [1.582, 1.069, 15.873], [-0.025, 1.839, 21.802], [-0.02, 1.8, 23.745], [1.588, 0.942, 24.314], [1.595, 0.92, 21.307], [-1.585, 4.585, 16.542], [-1.56, 4.474, 18.659], [0.001, 3.661, 19.192], [0.095, 3.586, 15.809], [-1.587, 4.566, 21.797], [-1.627, 4.609, 23.773], [0.025, 3.676, 24.304], [0.043, 3.679, 21.115], [3.176, 1.854, 16.503], [3.269, 1.903, 18.391], [4.77, 0.94, 19.116], [4.773, 0.958, 15.955], [3.209, 1.837, 21.815], [3.197, 1.837, 23.769], [4.771, 0.912, 24.334], [4.772, 0.882, 21.106], [1.576, 4.582, 16.546], [1.545, 4.572, 18.537], [3.167, 3.661, 19.185], [3.077, 3.595, 15.866], [1.589, 4.597, 21.746], [1.624, 4.631, 23.651], [3.154, 3.674, 24.296], [3.142, 3.679, 21.161], [-0.008, 1.848, 26.85], [-0.093, 1.937, 28.752], [1.592, 0.963, 29.531], [1.583, 1.063, 26.215], [-1.605, 4.584, 26.889], [-1.56, 4.471, 29.001], [0.002, 3.65, 29.523], [0.101, 3.593, 26.226], [3.182, 1.853, 26.824], [3.279, 1.899, 28.719], [4.774, 0.938, 29.474], [4.773, 0.946, 26.244], [1.591, 4.589, 26.902], [1.556, 4.57, 28.893], [3.174, 3.651, 29.534], [3.069, 3.595, 26.167]]}, "run_times": ["r²SCAN+rVV10 relaxation of a strained layer in VASP, 2 runs (32 atoms): 1,102 to 1,791 s each on 16 vCPUs (AMD EPYC).", "r²SCAN and HSE06 levels of a strained layer in VASP, 2 runs (32 atoms): 1,476 to 2,353 s each on 16 vCPUs (AMD EPYC).", "r²SCAN levels of a strained layer, without and with spin–orbit coupling, in VASP, 2 runs (32 atoms): 907 to 1,299 s each on 16 vCPUs (AMD EPYC, Intel Xeon).", "r²SCAN relaxation of the superlattice in VASP, 2 runs (96 atoms): 2,940 to 3,193 s each on 60 vCPUs (AMD EPYC, Intel Xeon)."]}